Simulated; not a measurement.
{"formula": "TlSnPS4", "space_group": "Pna2_1", "property": "spin–orbit splittings at the band edges", "method": {"name": "r²SCAN with spin–orbit coupling", "program": "dft", "known_error": "In our tests on 11 semiconductors with no atom heavier than tellurium, r²SCAN's split-off energies were typically 5% under the measured ones (in Carrier and Wei, arXiv:cond-mat/0403409), while its gaps are usually too narrow, and its spin splittings have had only one test against measurement (Sakano et al., arXiv:1205.3005)."}, "notes": ["The bands, and so the gap, were made self-consistent with spin–orbit coupling, with no atom moved.", "The remaining notes are on the crystal's structure and ground state.", "The gap in r²SCAN+rVV10 is typically 20 to 30% too narrow, by our tests.", "With spin–orbit coupling a gap in r²SCAN+rVV10 is usually too narrow, so it needn't be nearer the real one than the gap without."], "values": {"r²SCAN_gap_without_the_coupling_eV": 1.8, "r²SCAN_gap_with_the_coupling_eV": 1.66, "valence_top_at": "Γ", "conduction_bottom_at": "Γ", "valence_spin_splitting_meV": 0, "valence_spin_splitting_coefficient_α_eV_Å": "under 0.05", "conduction_spin_splitting_meV": 0, "conduction_spin_splitting_coefficient_α_eV_Å": "under 0.05"}, "structure": {"cell": {"a": 11.819, "b": 8.809, "c": 6.629}, "sites": [["Tl", "4a", 0.1038, 0.1349, 0], ["Sn", "4a", 0.1312, 0.6176, 0.0454], ["P", "4a", 0.1588, 0.3729, 0.4798], ["S", "4a", 0.0463, 0.1947, 0.4943], ["S", "4a", 0.07, 0.5736, 0.4576], ["S", "4a", 0.2374, 0.849, 0.7389], ["S", "4a", 0.2426, 0.8706, 0.2331]], "relaxed_in": "r²SCAN+rVV10", "starting_structure": "a calculated one from the Materials Project"}, "ground_state": {"method": "r²SCAN+rVV10", "program": "dft", "energy_above_hull_meV_per_atom": 2, "magnetic_order": "none"}, "notes_on_the_results": {"notes": ["Without the coupling, neither edge is a threefold level that lies clear of the other bands, so no split-off energy is given.", "Spins at the valence edge: the band's two branches lie within 1 meV of each other. Near Γ they have no splitting that is linear in k, or one with a coefficient under 0.05 eV Å. The fit gives about 0.034, which is too small to be resolved here.", "Spins at the conduction edge: the band's two branches lie within 1 meV of each other. Near Γ they have no splitting that is linear in k, or one with a coefficient under 0.05 eV Å. The fit gives about 0.034, which is too small to be resolved here."]}, "run_times": {"this_property": ["r²SCAN single point (28 atoms, 18 k-points): 27 s on 4 vCPUs (AMD EPYC).", "r²SCAN single point (28 atoms, 72 k-points): 22 s on 16 vCPUs (AMD EPYC).", "r²SCAN single point with band energies (28 atoms, 18 k-points, bands at 38 k-points): 26 s on 16 vCPUs (AMD EPYC).", "r²SCAN single point with band energies (28 atoms, 18 k-points, bands at 4 k-points): 28 s on 4 vCPUs (AMD EPYC).", "r²SCAN+SOC single point with band energies (28 atoms, 18 k-points, with a search for the band edges over many further k-points): 3.0 min on 16 vCPUs (AMD EPYC).", "Together these used 65 vCPU-minutes."]}}